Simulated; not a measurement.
{"formula": "Li2(BH4)(NH2)", "space_group": "R-3", "property": "lattice thermal conductivity", "of": {"temperature_K": 300}, "method": {"name": "the phonons' Boltzmann equation with three-phonon, four-phonon and isotope scattering, and wave-like tunnelling between branches, on forces from r²SCAN", "program": "The DFT code, phono3py 4.13 and FourPhonon 1.3, with our own scripts for the force constants", "known_error": "In our tests near 300 K, some in PBEsol, crystals that were too anharmonic for this method or had imaginary modes came out at 0.3 to 4 times the measured value."}, "notes": ["An element's sites are numbered in the order in which the structure lists them.", "Wavevectors q are in the reciprocal axes of the conventional cell.", "The remaining notes are on the crystal's structure and ground state.", "The gap in r²SCAN is typically 20 to 30% too narrow, by our tests."], "caution": "Some of these results are doubtful; see the notes after them.", "values": {"conductivity_W_per_m_K": null}, "structure": {"cell": {"a": 14.282, "c": 8.998}, "sites": [["Li", "18f", 0.0316, 0.1483, 0.0831], ["Li", "18f", 0.0455, 0.6045, 0.8872], ["B", "18f", 0.0094, 0.4198, 0.844], ["N", "18f", 0.0292, 0.1566, 0.8537], ["H", "18f", 0.0082, 0.7249, 0.8898], ["H", "18f", 0.0096, 0.5253, 0.2412], ["H", "18f", 0.0141, 0.7568, 0.4412], ["H", "18f", 0.0366, 0.1309, 0.7508], ["H", "18f", 0.0679, 0.4745, 0.946], ["H", "18f", 0.0892, 0.2357, 0.8526]], "relaxed_in": "r²SCAN", "starting_structure": "a calculated one from the Materials Project"}, "ground_state": {"method": "r²SCAN", "program": "dft", "energy_above_hull_meV_per_atom": 17, "magnetic_order": "none"}, "notes_on_the_results": {"notes": ["The conductivity isn't settled, since the calculation gives its phonons a mean width of 91.8% of their frequencies, counting none as over 100%, which is too wide for the method, whose limit is 8%. That width may be the method's error, since the crystal has stiff bonds, with phonons up to 3489 cm⁻¹, and where such bonds swing, as in a molecular ion, this method can overstate four-phonon scattering. Without four-phonon scattering, whose calculated rates are unsure once they are so high, the mean width would be 4.7%. The fitted force constants give no imaginary phonon.", "The solution itself came to 2.46 W/(m K), as a mean over directions. That and the figures below may be far off, and count as no values. In our tests, crystals that were too anharmonic mostly came out at 0.4 to 0.9 times their measured conductivities, but CuI at 4 times. The force constants were fitted to the forces in 48 randomly displaced supercells, with Born charges found by perturbation theory with r²SCAN.", "By direction, the solution came to 2.28 W/(m K) in the plane of a and b, and 2.82 along c.", "The heat capacity is 2.27 MJ/(m³ K). In displacements as large as classical thermal motion's, the cubic forces are 21% of the harmonic ones. The strongest bonds set that figure, which says little of a loosely held atom. Over all the modes, most of which carry little heat, the phonons' widths are on average 91.8% of their frequencies, and would be 4.7% without four-phonon scattering. Four-phonon collisions make 95% of the scattering of those that carry the heat.", "Half of the heat is carried by phonons below 45 cm⁻¹, and nine tenths below 67, in a spectrum that reaches 3489 and whose widest gap runs from 2453 to 3423. Half is carried by free paths of over 0.82 nm, in modes that hold 0.37% of the heat capacity. Half is carried by phonons that are faster than 3.0 km/s, and half by those that live longer than 0.25 ps. These medians follow whichever modes still carry the heat, so more scattering can raise them.", "By frequency, 44% of the heat is carried below 40 cm⁻¹, and from there, in steps of 20 cm⁻¹, the shares are 41, 8, 1, 1, 0 and 1%, with 4% above 160. By branch, counted from the lowest at each wavevector, the first 6 carry 35, 38, 18, 1, 0 and 1%, and the other 174 together 6%.", "These are the 8 modes with the largest shares of the heat on this mesh of 135 wavevectors, each with its number of equivalent wavevectors, its frequency, speed and lifetime, and their joint share: branch 2 at q = (1/3, 0, 0), ×6, 32 cm⁻¹, 3.4 km/s, 0.54 ps, 14.2%; branch 3 at q = (1/3, 0, 0), ×6, 57 cm⁻¹, 5.9 km/s, 0.14 ps, 11.1%; branch 1 at q = (0, 1/3, 1/5), ×6, 33 cm⁻¹, 2.7 km/s, 0.51 ps, 7.0%; branch 1 at q = (2/3, 0, 1/5), ×6, 60 cm⁻¹, 2.9 km/s, 0.48 ps, 5.6%; branch 1 at q = (1/3, 0, 0), ×6, 27 cm⁻¹, 3.0 km/s, 0.27 ps, 5.5%; branch 2 at q = (0, 1/3, 1/5), ×6, 36 cm⁻¹, 2.9 km/s, 0.32 ps, 5.1%; branch 2 at q = (1/3, 0, 1/5), ×6, 42 cm⁻¹, 3.5 km/s, 0.19 ps, 4.1%; branch 1 at q = (1/3, 0, 1/5), ×6, 36 cm⁻¹, 3.0 km/s, 0.21 ps, 3.5%. The modes nearest Γ also stand for the longer waves that the mesh misses, so their shares, and those of the lowest frequencies, depend on the mesh. The four-phonon rates are sampled at random, so the lifetime and share of a mode that is scattered mostly that way can be far off.", "It would be 45% higher without four-phonon scattering, the same with one isotope of each element, and the same by relaxation times. Tunnelling between modes gives 99% of it, or 2.4 W/(m K), which is left out of the shares of the heat above. In grains of 100 nm, whose walls scatter every phonon, it is 2.46 W/(m K), or 100% as much. That includes 2.4 W/(m K) of tunnelling, which was calculated again with the walls' scattering added to the modes' widths. Of the heat in those grains, tunnelling aside, half is carried below 45 cm⁻¹ and nine tenths below 67, and the lowest three branches carry 92%. With tunnelling, the conductivity within such a grain is 2.28 W/(m K) along a, 2.28 along b and 2.82 along c. Tunnelling isn't calculated again for the mean values without four-phonon scattering and with one isotope of each element, but is held at 2.4 W/(m K).", "By the fitted force constants, the lowest optical mode at Γ is 95 cm⁻¹, with 39% of its kinetic energy on B, 23% on Li (12% on Li2 and 11% on Li1), 21% on H and 17% on N; and the lowest mode of the waves that double the cell, at q = (1/2, 0, 1/2), is 58 cm⁻¹, with 43% of its kinetic energy on N, 31% on Li (22% on Li1), 14% on H and 13% on B. A mode can be low because its atoms are heavy, so these shares needn't show which atom is held most loosely.", "At 300 K its phonons are strongly damped. Heat then also shifts their frequencies, which is left out, and can change the value by a third or more. The widths and the four-phonon share may be too high, and the conductivity too low, since the crystal has stiff bonds, with phonons up to 3489 cm⁻¹, and where such bonds swing, as in a molecular ion, this method can overstate four-phonon scattering. Hydrogen's zero-point motion is large, and its effect on the force constants is left out. In our test, r²SCAN gave LiH 1.5 times its measured conductivity, and NaH 3 times a pressed pellet's.", "A separate calculation of its harmonic spectrum, by frozen waves, found no imaginary mode at its own wavevectors."]}, "run_times": {"this_property": ["Drawing of randomly displaced supercells: 12 s on 4 vCPUs (AMD EPYC).", "r²SCAN single point, 52 runs: from 7 s (180 atoms, 4 k-points) to 26 s (300 atoms, 4 k-points) on 16 vCPUs (AMD EPYC), summing to 11 min.", "r²SCAN DFPT permittivity and Born charges with their ground state (60 atoms, 3×3×3 k-mesh, further k-points of its own for the field's response): 17 s on 16 vCPUs (AMD EPYC).", "phono3py and FourPhonon, phonon Boltzmann transport with three-phonon scattering and randomly sampled four-phonon processes, after a fit of force constants to given forces (60 atoms, 135 three-phonon q-points): 40 min on 16 vCPUs (AMD EPYC).", "Together these used 14 vCPU-hours."]}}